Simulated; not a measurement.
{"formula": "Sr3P14", "space_group": "P2_1/c", "property": "point defect", "of": {"defect": "Sr vacancy", "site": ["Sr", "4e", 0.1954, 0.1578, 0.3872]}, "method": {"name": "r²SCAN supercell at one k-point, searched from several starting structures in PBEsol, corrected for its size, and set against HSE06's band edges", "program": "VASP 6.6.1, with our DFT code for the band edges and the permittivity, and pydefect 0.10.1 for the correction", "known_error": "This sort of defect wasn't checked systematically, but donors' levels deeper than 0.1 eV were 0.4 eV from measured ones on average, and anion vacancies' 0.6 eV; formation energies were 0.5 eV off for Schottky and Frenkel pairs, nearly all in halides, and a like calculation of neutral oxygen vacancies was 0.8 eV off."}, "notes": ["Two or more of the vacancy's holes can bond the anions around it in many ways, and the search began from few of those. In our tests on cations' vacancies a wider one lowered some states by over 1 eV, and changed the stable charges of 25 of 38, mostly by adding a positive one low in the gap. So at the charges that hold that many holes the energy may be too high, and a stable charge or a level may be missing or wrong.", "The remaining notes are on the crystal's structure and ground state.", "The gap in r²SCAN is typically 20 to 30% too narrow, by our tests."], "caution": "Some of these results are doubtful; see the notes after them.", "values": {"host_band_gap_eV": 2.54, "stable_charges": [2, 0, -2], "further_charges_may_be_stable": true, "transition_levels": [{"charges": "+2/0", "above_valence_band_eV": 0.51, "below_conduction_band_eV": 2.04}, {"charges": "0/-2", "above_valence_band_eV": 1.04, "below_conduction_band_eV": 1.5}], "formation_energy_with_fermi_level_at_valence_band_top_eV": {"+2": 1.12, "+1": 2.1, "0": 2.13, "-2": 4.2}, "formation_energy_with_fermi_level_in_mid_gap_eV": 1.66, "growth_for_these_energies": {"favours_the_defect": "most", "chemical_potentials_from_elements_at_0_K_eV": {"Sr": -2.94}, "in_equilibrium_with": ["solid SrP₇ (structure by analogy)", "solid SrP₃ from the Materials Project"]}, "capture_of_a_carrier": {"charge_before": 2, "captures": "electron", "zero_phonon_line_eV": 1.56, "relaxation_energy_eV": 0.57, "mean_phonon_energy_meV": 30, "huang_rhys_factor": 18.6, "classical_barrier_to_nonradiative_capture_eV": 0.44, "emission_peak_if_radiative_eV": 0.99, "emission_width_at_300_K_eV": 0.42}}, "structure": {"cell": {"a": 6.386, "b": 12.804, "c": 11.782, "beta": 122.72}, "sites": [["Sr", "2a", 0, 0, 0], ["Sr", "4e", 0.1954, 0.1578, 0.3872], ["P", "4e", 0.0273, 0.1472, 0.6461], ["P", "4e", 0.2454, 0.2273, 0.1376], ["P", "4e", 0.2526, 0.0021, 0.684], ["P", "4e", 0.2792, 0.0822, 0.859], ["P", "4e", 0.3796, 0.7079, 0.7287], ["P", "4e", 0.3888, 0.6758, 0.5485], ["P", "4e", 0.4266, 0.5516, 0.8186]], "relaxed_in": "r²SCAN", "starting_structure": "a calculated one from the Materials Project"}, "ground_state": {"method": "r²SCAN", "program": "our DFT code", "energy_above_hull_meV_per_atom": 3, "magnetic_order": "none"}, "notes_on_the_results": {"notes": ["Charges from +2 to −2 were calculated, in a supercell of 68 atoms whose images lie 11.8 Å apart. There, at one mean-value k-point, away from Γ, VASP relaxed 16 defect structures with PBEsol, and then, with r²SCAN, the best at each charge that the defect held. A relaxation stops, often at its first step in the second functional, once it is predicted to gain under 4 meV more in the first or 8 meV in the second, and that gain is counted. One that runs out of steps may have up to 50 meV left. The size correction (after Kumagai and Oba) uses a static permittivity of 12.0 to 15.0 by axis. Of two sites it is on the one that is lowest at a charge of 0, by 0.06 eV in PBEsol. Its other charges were started only there, and on another site its levels may differ.", "Aligned by the mean electrostatic potential, HSE06's valence-band top lies 0.29 eV below r²SCAN's, and its conduction-band bottom 0.16 eV above r²SCAN's, whose gap is 2.10 eV with the supercell's settings. Unless it is said below, a deep level stays put while those edges move, so its depth changes by that edge's shift.", "The level (+2/0) takes more than one electron at once (negative U), and there the charge +1 lies 0.48 eV higher. The level (0/−2) is where those two charges cross, but the charge −1 may be stable between them, since its hole might trap itself in so polar a crystal, and no distortion that would trap it was calculated. The charge of 0 may not be stable at all, since the state at a charge of −1 may lie lower.", "At a charge of 0, its 10 nearest P (at first 3.16 to 3.74 Å away) move by up to 0.5 Å outwards and 0.5 Å inwards, and two P have formed a bond of 2.28 Å. At a charge of +2, one P atom nearby moves 1.5 Å towards the site, and then has 3 P at 2.20 to 2.28 Å, while one other P atom moves 1.2 Å away from the site, and 4 atoms have between them formed 2 P–P bonds of 2.25 Å. At a charge of −2, its 10 nearest P (at first 3.16 to 3.74 Å away) move by up to 0.2 Å outwards and 0.1 Å inwards.", "These energies put the crystal 3 meV per atom above its competing phases of other formulas, which is within the functional's error, so it is taken as level with them, which narrows the chemical potentials' range or fixes them.", "At a charge of +2 the defect can capture an electron from the conduction-band bottom, which frees 1.56 eV. The atoms then move, by 4.0 amu^½ Å in mass-weighted distance, and give 0.57 eV to phonons, so the emission peaks at 0.99 eV. Of that relaxation, 0.11 eV is the correction for the cell's size, mostly for the ions' polarisation beyond it. The motion and its forces are only those within the cell. By the forces that set off that motion, the phonons' mean energy is 30 meV, and so the Huang–Rhys factor is 19. That makes the band 0.31 eV wide at half its height in the cold, and 0.42 eV at 300 K. The two states' parabolas cross 0.44 eV up, which is the classical barrier to capture without light. Any error in HSE06's gap passes into these energies. This capture is at the level (+2/+1), 0.99 eV above the valence-band top and 1.56 eV below the conduction-band bottom. That isn't among the levels above, since the state at a charge of +1 misses being stable by 0.48 eV where it comes nearest. In that state, with one unpaired electron and 72% of the atoms' spin on four P, one P atom nearby moves 1.3 Å away from the site, and then has 3 P at 2.18 to 2.25 Å, while 3 other P atoms move 0.7 to 1.3 Å, and 4 atoms have between them formed 2 P–P bonds of 2.25 to 2.42 Å. Stiff modes rule the phonons' mean energy, so the Huang–Rhys factor is a lower bound. The electron is taken from its band's edge, though by this method it first traps itself in this crystal, by perhaps 0.25 eV, which would lower the zero-phonon line by as much. In our tests in GaN, this method's emission peaks were 0.15 to 0.9 eV too low.", "These further numbers aren't settled. A state at a charge of −1 isn't counted, since a carrier might trap itself more deeply. If it is counted, then by r²SCAN's own states, at +2, +1, 0, −1 and −2, the metastable (−1/−2) lies 0.57 eV above the valence-band top. A carrier in a wide orbital is counted from its band edge there, and moves with it from r²SCAN to HSE06. The energy of so spread a hole depends on the cell. At its one k-point, the perfect crystal's highest filled level lies 0.09 eV below the valence-band top.", "With the Fermi level less than 0.44 eV below the conduction-band bottom its energy is below zero, so it would form until it had pushed the Fermi level back.", "Only the nearest neighbours are listed, so longer bonds may be left out. HSE06 often makes so wide a gap too narrow, by a few tenths of an eV or, in the widest, by over 2 eV, so levels may lie further from one edge or both than is given, and one just inside the true gap may be missed. The edges' error also passes into the formation energies of charged states, and of those with a shallow or localised carrier."]}, "run_times": {"this_property": ["Our DFT code, r²SCAN single point (34 atoms, 12 k-points): 18 s on 4 vCPUs (AMD EPYC).", "Our DFT code, HSE06 single point with band energies (34 atoms, 12 k-points, bands at 6 k-points): 5.8 min on 32 vCPUs (AMD EPYC).", "Our DFT code, r²SCAN single point with band energies (34 atoms, 45 k-points, bands at 4 k-points): 15 s on 16 vCPUs (AMD EPYC).", "Our DFT code, r²SCAN DFPT Γ-point phonons, permittivity and Born charges with their ground state (34 atoms, 24 k-points, further k-points of its own for the field's response): 5.3 min on 16 vCPUs (Intel Xeon).", "pydefect, finite-size charge corrections, 16 runs: 2 to 4 s each on 4 vCPUs, summing to 44 s.", "Its runs, timed or not, include those on the perfect crystal, and any on an element, but not those behind its hull of competing phases."]}}